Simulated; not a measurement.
{"formula": "RuAsP", "space_group": "Pmn2_1", "property": "dielectric response", "method": {"name": "r²SCAN perturbation theory, at 0 K", "program": "dft"}, "notes": ["In our tests on crystals that have gaps under 1.5 eV and no Pb or Bi, the electronic permittivity was up to 40% off.", "The indices and the reflectance, at normal incidence, hold well below the gap and above the vibrations, and the polarisability is by Clausius and Mossotti's relation. A single permittivity is a mean over directions, and the single index and the reflectance follow from the mean electronic permittivity. The principal indices are listed lowest first, and the birefringence is their spread.", "Tensors have x along a and y in the plane of a and b, and a Born tensor is that of the atom at its site's listed position, with a row for each direction of the field.", "The listed frequencies are harmonic, at Γ and transverse, with each degenerate set given once. Stability away from Γ wasn't calculated.", "The static permittivity is for a cell that keeps its shape, so it leaves out any part from a piezoelectric strain."], "caution": "Some of these results are doubtful; see the notes after them.", "values": {"static_permittivity": 30.3, "electronic_permittivity": 18.8, "ionic_permittivity": 11.4, "refractive_index": 4.34, "principal_refractive_indices": [4.024, 4.371, 4.609], "birefringence": 0.585, "reflectance_below_the_gap": 0.391, "electronic_polarisability_Å3_per_formula_unit": 9.62, "static_permittivity_tensor": [[34.2, 0, 0], [0, 28.2, 0], [0, 0, 28.4]], "electronic_permittivity_tensor": [[16.2, 0, 0], [0, 21.2, 0], [0, 0, 19.1]], "born_charges_e": [{"site": "Ru", "mean": -5.91, "tensor": [[-6.7, 0, 0], [0, -5.02, 1.22], [0, 0.23, -6.01]]}, {"site": "As", "mean": 2.77, "tensor": [[3.44, 0, 0], [0, 2.05, 0.08], [0, 0.17, 2.81]]}, {"site": "P", "mean": 3.15, "tensor": [[3.26, 0, 0], [0, 2.97, -0.08], [0, 0.21, 3.21]]}], "infrared_active_frequencies_cm-1": [171, 180, 201, 227, 228, 259, 276, 285, 368, 393, 400, 453], "permittivity_that_each_adds": [2.73, 0.27, 0.43, 0.11, 0.69, 1.62, 3.28, 0.82, 0.11, 0.84, 0.25, 0.29], "other_optical_frequencies_cm-1": [141, 190, 259], "highest_polar_longitudinal_frequency_cm-1": 464}, "structure": {"cell": {"a": 2.946, "b": 6.063, "c": 5.273}, "sites": [["Ru", "2a", 0, 0.236, 0], ["As", "2a", 0, 0.6229, 0.1542], ["P", "2a", 0, 0.8838, 0.8204]], "relaxed_in": "r²SCAN", "starting_structure": "a calculated one from the Open Quantum Materials Database"}, "ground_state": {"method": "r²SCAN", "program": "dft", "energy_above_hull_meV_per_atom": 6, "magnetic_order": "none"}, "notes_on_the_results": {"notes": ["The k-mesh may be coarse for the vibrations. It wasn't refined further, since a small error in their forces would change the static permittivity by under 4%.", "The least direct gap is only 0.98 eV in r²SCAN, whose gaps are usually too narrow, so the electronic permittivity and the figures that grow with it may be too large. In our tests r²SCAN's ε∞ was 7% above measurement in GaAs, but 29% in Cu₂O, whose band edge has d states.", "Of the 11.4 that the ions add to the mean permittivity, 3.28 comes from the vibration at 276 cm⁻¹ (kinetic energy 75% P and 25% Ru), 2.73 from that at 171 cm⁻¹ (64% As and 27% Ru) and 1.62 from that at 259 cm⁻¹ (66% As and 34% Ru). The polar vibrations' mean frequency, weighted by what each adds and taken over inverse squares, is 231 cm⁻¹.", "The lowest optical vibration's kinetic energy is 97% As, and the highest one's 88% P.", "The remaining notes are on the crystal's structure and ground state.", "In r²SCAN, a gap as narrow as this crystal's is often half the real one, or less."], "on_the_method": {"known_error": "In our tests against measurements, in r²SCAN, electronic permittivities over 5, in transition metals' compounds, were typically 16% too high (12 crystals), and static ones from 20 to 40 were 16% off (20, mostly measured at room temperature)."}}, "run_times": {"this_property": ["r²SCAN DFPT Γ-point phonons, permittivity and Born charges with their ground state (6 atoms, 240 k-points, further k-points of its own for the field's response): 24 s on 16 vCPUs (AMD EPYC)."]}}